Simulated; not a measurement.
{"formula": "La2PdGe3", "space_group": "Pmm2", "property": "Bader charges", "method": {"name": "r²SCAN, with Bader's analysis of the density", "program": "our DFT code", "known_error": "In our tests on over 100 crystals, our DFT code's and VASP's mean charges of an element differed by 0.01 e in the median, and by about 0.3 e at most, in perchlorates, where our DFT code's match a calculation with all the electrons."}, "notes": ["Sites are numbered by element in the order of the structure's list, and are given only where an element's atoms differ by 0.05 e or more.", "A Bader charge is not an oxidation state: in a salt it's usually smaller, and in an alloy it also counts how the atoms share the space.", "Our own script averages the atoms' charges, and gives any maximum of the density on a bond between two like atoms of a non-metal or metalloid to those atoms.", "Electrons between the atoms, as in an electride, count as an atom's unless the density has a maximum there."], "values": {"mean_charges_e": {"La": 1.54, "Pd": -0.91, "Ge": -0.73}, "charges_of_unlike_sites_e": {"Ge1": -0.69, "Ge2": -0.68, "Ge3": -0.8}, "mean_basin_volumes_Å3": {"La": 22.8, "Pd": 23.6, "Ge": 23.5}}, "structure": {"cell": {"a": 4.29, "b": 4.42, "c": 7.366}, "sites": [["La", "1a", 0, 0, 0], ["La", "1b", 0, 0.5, 0.5016], ["Pd", "1c", 0.5, 0, 0.3292], ["Ge", "1c", 0.5, 0, 0.6642], ["Ge", "1d", 0.5, 0.5, 0.1738], ["Ge", "1d", 0.5, 0.5, 0.8345]], "relaxed_in": "r²SCAN", "starting_structure": "a guess, made by putting other elements into another crystal's structure, and relaxing or resizing it with learned potentials"}, "ground_state": {"method": "r²SCAN", "program": "our DFT code", "energy_above_hull_meV_per_atom": 27, "magnetic_order": "none"}, "notes_on_the_results": {"notes": ["The remaining notes are on the crystal's structure and ground state.", "The crystal lies 27 meV per atom above another structure of this formula, one from Alexandria in space group Fmmm."]}, "run_times": {"this_property": ["Our DFT code, r²SCAN single point with Bader charges (6 atoms, 630 k-points): 50 s on 4 vCPUs (Intel Xeon)."]}}